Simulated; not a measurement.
{"formula": "CaMg2Rh2", "space_group": "P4/mbm", "property": "electric field gradients and quadrupole couplings", "method": {"name": "r²SCAN", "program": "dft", "known_error": "In our tests on 74 crystals, 83 quadrupole couplings of various elements lay typically 10% from the measured ones, and within 25% four times in five, though small ones can be far off."}, "notes": ["The gradients are for atoms at rest. Vzz is the tensor's principal value of largest size. A coupling is the size of eQVzz/h, for the isotope's tabulated quadrupole moment Q (Stone, IAEA, INDC(NDS)-0833, 2021)."], "caution": "Some of these results are doubtful; see the notes after them.", "structure": {"cell": {"a": 7.618, "c": 3.047}, "sites": [["Ca", "2a", 0, 0, 0], ["Mg", "4g", 0.1288, 0.6288, 0], ["Rh", "4h", 0.3348, 0.8348, 0.5]], "relaxed_in": "r²SCAN", "starting_structure": "a calculated one from the Alexandria database"}, "values": {"sites": {"Ca": {"Vzz_1e21_V_per_m2": 4.38, "asymmetry": 0.0, "isotope": "43Ca", "quadrupole_coupling_size_MHz": 4.32, "highest_NQR_line_MHz": 0.925}, "Mg": {"Vzz_1e21_V_per_m2": 0.86, "asymmetry": 0.72, "Vzz_axis": "at right angles to c", "isotope": "25Mg", "quadrupole_coupling_size_MHz": 4.12, "highest_NQR_line_MHz": 1.14}, "Rh": {"Vzz_1e21_V_per_m2": -9.38, "asymmetry": 0.2}}}, "ground_state": {"method": "r²SCAN", "program": "dft", "energy_above_hull_meV_per_atom": 73, "magnetic_order": "none"}, "notes_on_the_results": {"notes": ["At Ca and Rh, a coarser mesh of k-points may change the gradient by up to a quarter, or by 0.04 × 10²¹ V/m² where it is small."]}, "run_times": {"this_property": ["r²SCAN single point with electric field gradients (10 atoms, 2,268 k-points): 11 s on 16 vCPUs (AMD EPYC).", "r²SCAN single point with electric field gradients (10 atoms, 1,078 k-points): 60 s on 4 vCPUs (Intel Xeon).", "Together these used 6.9 vCPU-minutes."]}}